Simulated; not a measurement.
{"formula": "CaSi(BO3)2", "space_group": "R-3", "property": "point defect", "of": {"defect": "O vacancy"}, "method": {"name": "DD-RSH-CAM supercell at one k-point, with the atoms held where r²SCAN left them after a search in PBEsol, and corrected for its size", "program": "VASP 6.6.1, with our DFT code for the band gap and the permittivities, and pydefect 0.10.1 for the correction", "known_error": "Seven anion vacancies' levels were 0.2 eV from measured ones on average."}, "notes": ["Charges from +2 to −2 were calculated, in a supercell of 110 atoms whose images lie 10.6 Å apart. There, at one mean-value k-point, away from Γ, VASP relaxed ten defect structures with PBEsol, and then, with r²SCAN, the best at each charge that the defect held. A relaxation stops, often at its first step in the second functional, once it is predicted to gain under 4 meV more in the first or 8 meV in the second, and that gain is counted. One that runs out of steps may have up to 50 meV left. The size correction (after Kumagai and Oba) uses a static permittivity of 7.3 to 9.0 by axis.", "Only the nearest neighbours are listed, so longer bonds may be left out.", "The remaining notes are on the crystal's structure and ground state.", "The gap in r²SCAN is typically 20 to 30% too narrow, by our tests."], "caution": "Some of these results are doubtful; see the notes after them.", "values": {"host_band_gap_eV": 10.26, "stable_charges": [2, 0, -1, -2], "transition_levels": [{"charges": "+2/0", "above_valence_band_eV": 5.96, "below_conduction_band_eV": 4.3}, {"charges": "0/-1", "above_valence_band_eV": 8.17, "below_conduction_band_eV": 2.09}, {"charges": "-1/-2", "above_valence_band_eV": 9.03, "below_conduction_band_eV": 1.23}]}, "structure": {"cell": {"a": 4.616, "c": 15.314}, "sites": [["Ca", "3a", 0, 0, 0], ["Si", "3b", 0, 0, 0.5], ["B", "6c", 0, 0, 0.2307], ["O", "18f", 0.0102, 0.4048, 0.9016]], "relaxed_in": "r²SCAN", "starting_structure": "a calculated one from the Open Quantum Materials Database"}, "ground_state": {"method": "r²SCAN", "program": "our DFT code", "energy_above_hull_meV_per_atom": 68, "magnetic_order": "none"}, "notes_on_the_results": {"notes": ["VASP then ran DD-RSH-CAM on five of the defect's structures and on the perfect cell, with the atoms held. Those are the states that were stable in r²SCAN or might become so, and the hybrid hasn't tested any other charge. The valence-band top is the perfect cell's highest level, moved by r²SCAN's step from its k-point to the true top, and the gap of 10.3 eV is DD-RSH-CAM's by our DFT code. DD-RSH-CAM's share of exact exchange falls from 100% at short range to 34% at long range, which is the inverse of the crystal's electronic permittivity, and is half way between at 0.3 Å.", "As the Fermi level rises through the gap, the defect's charge goes from +2 to 0, then −1, then −2. (+2/0) lies 5.96 eV above the valence-band top and 4.30 eV below the conduction-band bottom. It takes more than one electron at once (negative U), and there the charge +1 lies 0.50 eV higher. (0/−1) lies 8.17 eV above the valence-band top and 2.09 eV below the conduction-band bottom. (−1/−2) lies 9.03 eV above the valence-band top and 1.23 eV below the conduction-band bottom.", "Counting from the valence-band top, the study from r²SCAN's energies, in HSE06's gap of 7.9 eV, has (+2/0) at 4.18 eV; (0/−1) at 6.48 eV; (−1/−2) at 7.35 eV. That puts (+2/0) 3.67 eV, (0/−1) 1.38 eV and (−1/−2) 0.50 eV below HSE06's conduction-band bottom.", "At a charge of +2, one B atom nearby moves 1.0 Å away from the site, and then has 3 O at 1.33 to 1.47 Å. At a charge of 0, its nearest B (at first 1.37 Å away) moves about 0.25 Å inwards. At a charge of −1, with one unpaired electron and 54% of the atoms' spin on one B, its nearest B (at first 1.37 Å away) moves about 0.35 Å inwards. At a charge of −2, its nearest B (at first 1.37 Å away) moves about 0.4 Å inwards.", "In the study in r²SCAN, the last electron at a charge of −2 is bound hardly more deeply, if at all, than one that traps itself in the perfect crystal, which gains 1.11 eV with its self-interaction avoided. So it may belong or pass to the host, and that charge may not be stable. In our tests on nine oxides of Zn, Cd or main-group metals, DD-RSH-CAM's gap was always wider than the measured one, by 0.7 eV on average. So this gap may be too wide, and levels may lie nearer one edge or both than is given."]}, "run_times": {"this_property": ["Our DFT code, r²SCAN DFPT permittivity and Born charges with their ground state (10 atoms, 100 k-points, further k-points of its own for the field's response): 7 s on 16 vCPUs (Intel Xeon).", "Our DFT code, RPA@r²SCAN dielectric matrix at one q-point with its ground state (10 atoms, 9 k-points, 846 empty bands, 150 eV screening cutoff): 16 s on 4 vCPUs (Intel Xeon).", "Our DFT code, DD-RSH-CAM single point (10 atoms, 4×4×4 k-mesh): 10 s on 16 vCPUs (Intel Xeon).", "Our DFT code, DD-RSH-CAM's screened stand-in single point with band energies (10 atoms, 4×4×4 k-mesh, bands at 2 k-points): 19 s on 16 vCPUs (Intel Xeon).", "Our DFT code, r²SCAN single point (10 atoms, 100 k-points): 5 s on 4 vCPUs (AMD EPYC).", "Our DFT code, HSE06 single point with band energies (10 atoms, 4×4×4 k-mesh, bands at 2 k-points): 29 s on 16 vCPUs (AMD EPYC).", "Our DFT code, r²SCAN single point with band energies (10 atoms, 200 k-points, bands at 4 k-points): 9 s on 4 vCPUs (AMD EPYC).", "Our DFT code, r²SCAN DFPT Γ-point phonons, permittivity and Born charges with their ground state (10 atoms, 100 k-points, further k-points of its own for the field's response): 13 s on 16 vCPUs (AMD EPYC).", "pydefect, finite-size charge corrections, 16 runs: 2 to 4 s each on 4 vCPUs, summing to 40 s.", "Its runs, timed or not, include those on the perfect crystal, and the semilocal search for the defect's structures."]}}